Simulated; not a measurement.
{"formula": "AgInCr4Se8", "space_group": "F-43m", "property": "surface energy and band edges", "of": {"face": "(1 1 0)", "termination": "Cr, with 2 Se at 0.15 Å beneath it as cut"}, "method": {"name": "r²SCAN on a slab, with HSE06 for the band edges that are marked so", "program": "dft", "known_error": "Magnets with a gap are untested, and on ten faces of other crystals ionisation energies were on average 0.8 eV too low in r²SCAN and 0.4 eV off in HSE06, and up to 1.7 and 1.1 too low."}, "notes": ["The slab was started in the crystal's magnetic order, and no other was tried at the face.", "The band edges given are the crystal's own.", "The surface stress is rough: in our test on one face of a metal, it went from 0.8 to 1.9 N/m with the mesh and the thickness.", "The moments are sizes, for each element's outermost atoms, however deep those lie. Each is within a sphere whose radius is about 0.4 of its atom's shortest bond, so a change in that bond at the face changes the value by that alone.", "The cut parts a slightly buckled plane of atoms, and a face that ends in the whole plane can have very different values.", "The cut breaks 7.3 Cr–Se (2.60 Å), 2.4 Ag–Se (2.59 Å) and 2.4 In–Se (2.60 Å) bonds per nm², for the two new faces together.", "The slab's atoms weren't shaken in DFT, so any distortion that orders the orbitals at the face may have been missed. In our tests with a U on six faces whose ions have a choice of orbitals, shaking lowered two surface energies, by 12 and 23%.", "The slab is bare and stoichiometric. A learned potential (PET-OMat) chose its cut and starting positions, from which r²SCAN relaxed it, with its middle held. A reconstruction may have been missed.", "The remaining notes are on the crystal's structure and ground state.", "r²SCAN can choose the wrong magnetic order, or give one to a crystal that really has none."], "caution": "Some of these results are doubtful; see the notes after them.", "values": {"surface_energy_J_per_m2": 0.83, "ionisation_energy_eV": 5.38, "electron_affinity_eV": 5.06, "ionisation_energy_hse06_eV": 5.55, "electron_affinity_hse06_eV": 4.88, "work_function_eV": 4.77, "gap_at_face_eV": 0.0, "tensile_surface_stress_averaged_over_directions_N_per_m": -0.2, "outer_atoms_move_out_from_slab_middle_A": {"Cr": -0.21}, "moment_within_spheres_of_topmost_atoms_μB": {"Cr": 3.12}, "their_moment_within_spheres_in_the_crystal_μB": {"Cr": 2.94}}, "structure": {"cell": {"a": 10.78}, "sites": [["Ag", "4a", 0, 0, 0], ["In", "4c", 0.25, 0.25, 0.25], ["Cr", "16e", 0.6292, 0.6292, 0.6292], ["Se", "16e", 0.389, 0.389, 0.389], ["Se", "16e", 0.8613, 0.8613, 0.8613]], "relaxed_in": "r²SCAN", "starting_structure": "a calculated one from the Materials Project", "slab": {"atoms": 70, "thickness_A": 19.1, "surface_cell": {"a": 7.62, "b": 10.78, "gamma": 90.0}}}, "ground_state": {"method": "r²SCAN", "program": "dft", "energy_above_hull_meV_per_atom": 0, "magnetic_order": "ferromagnetic"}, "notes_on_the_results": {"notes": ["Relaxing moves In atoms by up to 1.6 Å, so the values are of a face that has rearranged, and may no longer end as it was cut.", "The slab has next to no gap. That may be because its faces have states of their own, but also because its d or f electrons have filled other orbitals than in the crystal, so all its values are doubtful.", "In the slab's middle the Fermi level lies 0.3 eV above the crystal's gap. In a thick crystal, charge would pass between the face and the inside and bend the bands, so the ionisation energy and the affinity may be too high by about as much.", "HSE06 was run on a mesh that is coarse for a slab with no gap, so its band edges are less sure.", "Another cut of this face gives 0.8 J/m², as the mean of its two sides.", "Another cut of this face, which the learned potential puts about as low or lower, wasn't calculated to the end or failed a check.", "The remaining notes are on the crystal's structure and ground state.", "The gap depends on the magnetic order: on the k-points of the final runs in r²SCAN, an order with opposed spins at +6.9 meV per Cr has a gap about 0.5 eV wider than the given order's.", "Without a U, the gap in r²SCAN of a compound with moments on an open d shell can be several times too narrow."]}, "run_times": {"this_property": ["The learned potential PET-OMat, first guess at the structure, which DFT may not use (14 atoms): 13 s on 4 vCPUs (AMD EPYC).", "The learned potential PET-OMat, screening and relaxations of candidate slabs, 4 runs (at most 96 atoms): from 92 s (1 face) to 2.2 min (7 faces) on 16 vCPUs, summing to 7.4 min.", "r²SCAN single point, 29 runs (spin-polarised): from 39 s (42 atoms, 16 k-points, cell with vacuum) to 40 min (84 atoms, 40 k-points, cell with vacuum) on 16 vCPUs, summing to 3.2 h.", "r²SCAN single point, 8 runs (spin-polarised): from 2.4 min (14 atoms, 176 k-points) to 29 min (14 atoms, 704 k-points) on 4 vCPUs, summing to 59 min.", "r²SCAN single point (56 atoms, 8 k-points, spin-polarised, cell with vacuum): 6 s on one H100 GPU.", "r²SCAN relaxation in a fixed cell (56 atoms, 6 k-points, spin-polarised, cell with vacuum, 5 steps): 7 s on one H100 GPU.", "r²SCAN relaxation in a fixed cell, 10 runs (spin-polarised, cell with vacuum): from 94 s (42 atoms, 9 k-points, 6 steps) to 11 min (70 atoms, 20 k-points, 5 steps) on 16 vCPUs, summing to 49 min.", "r²SCAN single point with band energies, 2 runs (bands at 14 k-points, spin-polarised, cell with vacuum): 15 min (70 atoms, 48 k-points) and 18 min (84 atoms, 8 k-points) on 16 vCPUs (Intel Xeon).", "r²SCAN single point with band energies, 2 runs (14 atoms, bands at 1 k-point, spin-polarised): 29 s (3×3×3 k-mesh) and 42 s (4×4×4 k-mesh) on 4 vCPUs (Intel Xeon).", "HSE06 single point with band energies, 2 runs (14 atoms, 3×3×3 k-mesh, bands at 2 k-points, spin-polarised): 40 to 45 s each on 16 vCPUs (AMD EPYC).", "PBEsol+U single point, 6 runs (14 atoms, 2×2×2 k-mesh, spin-polarised): 5 to 21 s each on 4 vCPUs, summing to 69 s.", "PBEsol+U search for the lowest filling of the orbitals (14 atoms, 2×2×2 k-mesh, spin-polarised, light settings): 5 s on 4 vCPUs (AMD EPYC 9R45).", "HSE06 single point, 4 runs (6 k-points, spin-polarised, cell with vacuum): from 8.5 min to 18 min (both of those: 42 atoms) on 16 vCPUs, summing to 57 min.", "Together these used 95 vCPU-hours and 13 s of an H100.", "These runs were for 9 cuts of its faces together."]}}